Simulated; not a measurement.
{"material": "amorphous Mg₃₈Al₃₁Si₃₁ oxide", "nominal_atomic_percent": {"Al": 12.58, "Mg": 15.42, "O": 59.43, "Si": 12.58}, "how_its_cells_were_made": "The learned potential PET-MAD-S 1.6 cooled 6 melts of about 97 atoms (starting temperature 3800 to 4300 K) at 84 to 96 K/ps, with its pressure corrected to DFT's, to 45% of their starting temperature, and then to 300 K in a few ps. VASP, in r²SCAN+rVV10 without spin, then relaxed each glass's atoms and volume at 0 K. Springs kept the hot anions from pairing. So fast a quench leaves more disorder than a real glass has, and the composition may really crystallise or unmix.", "cell": "Number 4 of 6. One cell's values scatter about the glass's.", "atoms_in_the_cell": {"Al": 12, "Mg": 15, "O": 57, "Si": 12}, "structure": {"method": "A learned potential's quench, last relaxed in r²SCAN+rVV10 by our DFT code.", "cubic_cell_side_angstrom": 10.486, "positions_angstrom": {"Al": [[6.08, 6.03, 7.49], [9.65, 3.19, 3.05], [1.62, 4.45, 4.37], [1.83, 4.05, 1.52], [9.62, 4.11, 5.97], [2.62, 5.41, 9.45], [10.06, 0.12, 9.69], [2.77, 1.42, 5.06], [10.48, 3.22, 10.39], [7.94, 6.47, 5.83], [5.14, 8.71, 7.43], [4.53, 0.06, 10.28]], "Mg": [[7.34, 0.88, 9.83], [5.43, 6.07, 0.02], [1.3, 7.02, 3.32], [4.53, 3.08, 0.29], [5.62, 8.91, 2.24], [8.63, 5.84, 9.3], [7.79, 6.17, 1.97], [2.88, 0.14, 2.37], [3.83, 4.03, 6.52], [8.39, 0.38, 2.29], [7.62, 8.56, 0.21], [0.09, 8.14, 0.76], [6.94, 3.97, 3.99], [4.13, 3.35, 3.48], [0.54, 9.87, 4.61]], "O": [[8.72, 1.92, 3.92], [8.31, 4.15, 2.31], [1.26, 7.38, 7.49], [10.48, 3.89, 4.41], [9.97, 7.22, 9.55], [9.57, 9.63, 3.37], [6.94, 2.34, 5.87], [1.8, 8.04, 1.74], [9.79, 7.12, 2.46], [6.12, 6.63, 5.75], [8.62, 0.03, 8.6], [2.59, 0.9, 6.77], [1.86, 8.46, 4.59], [7.82, 6.2, 7.58], [4.19, 8.84, 5.98], [6.33, 4.03, 0.49], [4.1, 4.77, 9.94], [4.47, 10.1, 8.34], [4.56, 7.5, 1.14], [5.14, 7.18, 8.33], [0.17, 1.69, 9.74], [5.96, 2.75, 2.92], [8.2, 4.83, 5.26], [1.62, 5.88, 5.33], [4.85, 4.56, 4.84], [2.52, 5.09, 7.67], [3.79, 1.59, 9.45], [8.92, 4.07, 10.25], [2.66, 3.23, 5.04], [0.72, 9.41, 9.16], [8.02, 1.88, 0.93], [10.4, 5.11, 7.14], [1.66, 0.75, 3.91], [8.59, 0.1, 5.89], [9.52, 8.57, 7.22], [6.77, 2.19, 8.62], [4.02, 9.33, 3.31], [6.19, 9.9, 0.02], [9.25, 9.76, 0.58], [6.56, 0.09, 3.01], [5.71, 4.33, 7.36], [4.64, 2.16, 7.03], [1.81, 5.19, 2.82], [3.98, 6.94, 4.17], [3.25, 3.18, 1.79], [8.63, 7.62, 4.77], [6.85, 9.1, 7.21], [3.19, 9.61, 0.43], [2.49, 7.06, 9.98], [9.45, 2.48, 6.46], [7.36, 6.62, 0.1], [4.25, 1.37, 4.04], [7.52, 8.21, 2.32], [6.34, 5.84, 3.25], [0.29, 3.08, 1.72], [1.35, 4.42, 10.32], [4.63, 0.98, 1.46]], "Si": [[7.76, 3.48, 0.83], [3.06, 7.99, 0.69], [1.31, 5.89, 6.9], [8.85, 8.2, 3.29], [5.29, 6.07, 4.43], [0.14, 8.13, 8.37], [8.42, 1.67, 5.54], [3.75, 1.03, 7.89], [6.17, 2.75, 7.3], [8.32, 9.68, 7.24], [3.5, 8.48, 4.59], [5.45, 1.23, 2.89]]}}, "density": {"method": "The volume that VASP's r²SCAN+rVV10 gave after the learned potential's quench.", "known_error": "It was 4% from the measured density (root mean square) in 45 oxide glasses and dense films.", "g_per_cm3": 2.79}, "thermal_conductivity": {"method": "Calculated by the harmonic theory of Allen and Feldman, in r²SCAN+rVV10 without spin, by our plane-wave PAW DFT code. That relaxed the cell's atoms again at its volume, to 0.003 eV/Å, and found its force constants by perturbation theory, at 500 eV and Γ. They were interpolated to 4×4×4 wavevectors, with the long-ranged forces of the Born charges. A mode's diffusivity sums its couplings to the others by the heat flux, and we gave that sum's delta function a Gaussian's standard deviation of 1.5 meV, which is four spacings of the lower half of the modes. The modes have Bose–Einstein statistics, and the structure is frozen at every temperature. Anharmonicity, the long free paths of sound waves, any electrons' heat and a film's interfaces are left out.", "known_error": "It usually reads low, and it failed its check on films. For about 55 bulk oxide glasses at room temperature, it gave a median 0.8 of the measured value, and 0.65 to 1.1 for eight in ten. About a quarter of those were measured as diffusivities, which we multiplied by our own heat capacities. For 19 oxide and nitride films the median was 0.8 too, but that range was 0.5 to 1.6, and it predicted the changes between one laboratory's films no better than assuming none. In–Zn and In–Ga–Zn oxides read 0.45 to 0.75, and no oxide of Hf or Zr could be checked. Other temperatures are nearly unchecked, and the cold values can be much lower still, as Si₃N₄'s was at 100 K.", "at_300_k_w_per_m_k": 1.14, "along_x_y_and_z_at_300_k_w_per_m_k": [1.07, 1.23, 1.13], "by_temperature_w_per_m_k": {"100 K": 0.526, "150 K": 0.77, "200 K": 0.941, "250 K": 1.06, "300 K": 1.14, "400 K": 1.25, "500 K": 1.32, "600 K": 1.36}}, "dielectric_response": {"method": "Perturbation theory in r²SCAN+rVV10 by our DFT code, on a shifted 2×2×2 mesh, with the ions' part from the harmonic modes at Γ. One soft mode can dominate that part in a cell.", "known_error": "These weren't themselves checked against measurements. In 356 oxide cells both constants were a median 2% above those of a method in VASP, whose static constant erred by about 25% against measured oxides. That one was 1.6 to 1.8 times too high for five of nine films with much La or Zr, and only 0.4 to 0.6 of the four highest measured constants, those of Nb₂O₅, SrTa₂O₆, LaLuO₃ and a bismuth borate.", "electronic_dielectric_constant": 2.6, "static_dielectric_constant": 9.74, "mean_born_charges_e": {"Al": 2.62, "Mg": 2.02, "O": -1.72, "Si": 3.05}}, "run_times": ["r²SCAN+rVV10 relaxation, perturbation theory with a field and Allen–Feldman sums in our DFT code (96 atoms): 349 s on 16 vCPUs (AMD EPYC)."]}